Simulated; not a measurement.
{"formula": "Zr2TiNi4Sb4", "space_group": "Pm", "property": "band gap", "method": {"name": "HSE06, without phonons or spin–orbit coupling", "program": "dft", "known_error": "In our tests HSE06 closed several narrow gaps, of up to 0.3 eV, and an optical one of 0.75 eV. A zero can also be false where the real crystal has a lower symmetry."}, "notes": ["The run keeps the crystal's symmetry, so it could miss a gap that needs orbitals or charges to order."], "caution": "The crystal's structure or ground state is in some doubt; see the notes after the results.", "structure": {"cell": {"a": 6.664, "b": 4.106, "c": 7.356, "beta": 93.27}, "sites": [["Zr", "1a", 0, 0, 0], ["Zr", "1b", 0.0369, 0.5, 0.4019], ["Ti", "1a", 0.5342, 0, 0.9289], ["Ni", "1a", 0.3214, 0, 0.2805], ["Ni", "1a", 0.9055, 0, 0.6363], ["Ni", "1b", 0.134, 0.5, 0.7683], ["Ni", "1b", 0.7313, 0.5, 0.1179], ["Sb", "1a", 0.291, 0, 0.6153], ["Sb", "1a", 0.7115, 0, 0.3183], ["Sb", "1b", 0.3136, 0.5, 0.0903], ["Sb", "1b", 0.7492, 0.5, 0.7687]], "relaxed_in": "r²SCAN", "starting_structure": "a calculated one from the Open Quantum Materials Database"}, "values": {"band_gap_eV": 0.0, "sizes_of_the_largest_moments_within_atomic_spheres_μB": {"Ti": 0.67, "Ni": 0.2}}, "ground_state": {"method": "r²SCAN", "program": "dft", "energy_above_hull_meV_per_atom": 134, "band_gap_eV": 0.0, "band_gap_with_spin_orbit_eV": 0.0, "magnetic_order": "antiferromagnetic", "kind_of_order_is_decided_in_this_method": false}, "notes_on_the_results": {"notes": ["The remaining notes are on the crystal's structure and ground state.", "The magnetic order is undecided, since the lowest states are too close to rank with confidence. DFT often gives a metal weak moments that the real one lacks, so this one's may not be real."]}, "run_times": {"this_property": ["HSE06 single point with band energies (22 atoms, 40 k-points, bands at 8 k-points, spin-polarised): 3.1 min on 32 vCPUs (Intel Xeon).", "HSE06 single point (22 atoms, 40 k-points, spin-polarised): 2.5 min on 32 vCPUs (Intel Xeon).", "Together these used 3.0 vCPU-hours."]}}